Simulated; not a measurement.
{"formula": "Ti2FeCo", "space_group": "Fm-3m", "property": "Bader charges", "method": {"name": "r²SCAN, with Bader's analysis of the density", "program": "our DFT code", "known_error": "In our tests on over 100 crystals, our DFT code's and VASP's mean charges of an element differed by 0.01 e in the median, and by about 0.3 e at most, in perchlorates, where our DFT code's match a calculation with all the electrons."}, "notes": ["A Bader charge is not an oxidation state: in a salt it's usually smaller, and in an alloy it also counts how the atoms share the space.", "Our own script averages the atoms' charges, and gives any maximum of the density on a bond between two like atoms of a non-metal or metalloid to those atoms.", "Electrons between the atoms, as in an electride, count as an atom's unless the density has a maximum there.", "The remaining notes are on the crystal's structure and ground state.", "r²SCAN can give a metal moments that are too large, or that the real one lacks, and can choose the wrong order."], "values": {"mean_charges_e": {"Ti": 1.29, "Fe": -1.27, "Co": -1.3}, "mean_basin_volumes_Å3": {"Ti": 9.9, "Fe": 16.7, "Co": 16.5}}, "structure": {"cell": {"a": 5.962}, "sites": [["Ti", "8c", 0.25, 0.25, 0.25], ["Fe", "4a", 0, 0, 0], ["Co", "4b", 0.5, 0.5, 0.5]], "relaxed_in": "r²SCAN", "starting_structure": "a calculated one from the Materials Project"}, "ground_state": {"method": "r²SCAN", "program": "our DFT code", "energy_above_hull_meV_per_atom": 0, "magnetic_order": "ferrimagnetic"}, "run_times": {"this_property": ["Our DFT code, r²SCAN single point with Bader charges (4 atoms, 16×16×16 k-mesh, spin-polarised): 34 s on 4 vCPUs (AMD EPYC)."]}}